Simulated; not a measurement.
{"formula": "PbTeO3", "space_group": "P4_1", "property": "point defect", "of": {"defect": "Te vacancy"}, "method": {"name": "r²SCAN supercell at one k-point, searched from several starting structures in PBEsol, corrected for its size, and set against HSE06's band edges", "program": "VASP 6.6.1, with our DFT code for the band edges and the permittivity, and pydefect 0.10.1 for the correction"}, "notes": ["Charges from +4 to −4 were calculated, in a supercell of 80 atoms whose images lie 10.7 Å apart. There, at one mean-value k-point, away from Γ, VASP relaxed 65 defect structures with PBEsol, and then, with r²SCAN, the best at each charge that the defect held. A relaxation stops, often at its first step in the second functional, once it is predicted to gain under 4 meV more in the first or 8 meV in the second, and that gain is counted. One that runs out of steps may have up to 50 meV left. The size correction (after Kumagai and Oba) uses a static permittivity of 22 to 28 by axis.", "The remaining notes are on the crystal's structure and ground state.", "The gap in r²SCAN is typically 20 to 30% too narrow, by our tests.", "With spin–orbit coupling a gap in r²SCAN is usually too narrow, so it needn't be nearer the real one than the gap without."], "caution": "Some of these results are doubtful; see the notes after them.", "structure": {"cell": {"a": 5.363, "c": 11.998}, "sites": [["Pb", "4a", 0.2442, 0.2441, 0], ["Te", "4a", 0.2497, 0.2562, 0.4913], ["O", "4a", 0.018, 0.6143, 0.3387], ["O", "4a", 0.0634, 0.8801, 0.9521], ["O", "4a", 0.1215, 0.4773, 0.5976]], "relaxed_in": "r²SCAN", "starting_structure": "a calculated one from the Materials Project"}, "values": {"host_band_gap_eV": 3.82, "stable_charges": [1, 0, -2, -4], "further_charges_may_be_stable": true, "transition_levels": [{"charges": "+1/0", "above_valence_band_eV": 1.57, "below_conduction_band_eV": 2.25}, {"charges": "0/-2", "above_valence_band_eV": 1.65, "below_conduction_band_eV": 2.18}, {"charges": "-2/-4", "above_valence_band_eV": 2.08, "below_conduction_band_eV": 1.74}], "formation_energy_with_fermi_level_at_valence_band_top_eV": {"+1": 2.85, "0": 4.42, "-1": 6.31, "-2": 7.71, "-4": 11.87}, "formation_energy_with_fermi_level_in_mid_gap_eV": 3.89, "growth_for_these_energies": {"favours_the_defect": "most", "chemical_potentials_from_elements_at_0_K_eV": {"Te": -0.88}, "in_equilibrium_with": ["solid Pb₂Te₃O₈ from the Materials Project", "solid Pb₂TeO₅ from the Materials Project"]}, "opposite_growth": {"chemical_potentials_from_elements_at_0_K_eV": {"Te": 0.0}, "in_equilibrium_with": ["solid Pb₂Te₃O₈ from the Materials Project", "solid PbTe from the Materials Project"], "adds_to_formation_energy_eV": 0.88}, "unpaired_electrons": {"+1": 1, "0": 2, "-2": 0, "-4": 0}, "capture_of_a_carrier": {"charge_before": 0, "captures": "electron", "zero_phonon_line_eV": 1.94, "relaxation_energy_eV": 1.26, "mean_phonon_energy_meV": 69, "huang_rhys_factor": null, "classical_barrier_to_nonradiative_capture_eV": 0.09, "emission_peak_if_radiative_eV": null, "emission_width_at_300_K_eV": null}}, "ground_state": {"method": "r²SCAN", "program": "our DFT code", "energy_above_hull_meV_per_atom": 0, "magnetic_order": "none"}, "notes_on_the_results": {"notes": ["Aligned by the mean electrostatic potential, HSE06's valence-band top lies 0.46 eV below r²SCAN's, and its conduction-band bottom 0.20 eV above r²SCAN's, whose gap is 3.16 eV with the supercell's settings. These values leave out spin–orbit coupling, which narrows the ground state's gap by 0.19 eV. Unless it is said below, a deep level stays put while those edges move, so its depth changes by that edge's shift.", "The level (0/−2) takes more than one electron at once (negative U), and there the charge −1 lies 0.24 eV higher. The level (−2/−4) takes more than one electron at once (negative U), and there the charge −3 lies 0.42 eV higher with its hole self-trapped (and its self-interaction taken out).", "At a charge of −4, one O atom nearby moves 1.2 Å away from the site, and then has 3 Pb at 2.18 to 2.38 Å, while 2 other O atoms move 0.7 Å away from the site. At a charge of −2, one O atom nearby moves 2.4 Å, and then has 1 Te at 1.83 Å. At a charge of 0, with two unpaired electrons and 91% of the atoms' spin on two O, one O atom nearby moves 1.1 Å towards the site, and then has 1 O at 1.25 Å, while 2 other O atoms move 0.7 to 0.9 Å. At a charge of +1, with one unpaired electron and 92% of the atoms' spin on three O, one O atom nearby moves 2.1 Å, into the empty site, and then has 2 O at 1.36 Å.", "At a charge of 0 the defect can capture an electron from the conduction-band bottom, which frees 1.94 eV. The atoms then move, by 7.0 amu^½ Å in mass-weighted distance, and give 1.26 eV to phonons, so the emission peaks at 0.68 eV. Of that relaxation, 0.29 eV is the correction for the cell's size, mostly for the ions' polarisation beyond it. The motion and its forces are only those within the cell. By the forces that set off that motion, the phonons' mean energy is 69 meV, and so the Huang–Rhys factor is 18. That makes the band 0.69 eV wide at half its height in the cold, and 0.74 eV at 300 K. The two states' parabolas cross 0.09 eV up, which is the classical barrier to capture without light. Any error in HSE06's gap passes into these energies. This capture is at the level (0/−1), 1.88 eV above the valence-band top and 1.94 eV below the conduction-band bottom. That isn't among the levels above, since the state at a charge of −1 misses being stable by 0.24 eV where it comes nearest. In that state, with one unpaired electron and 94% of the atoms' spin on two O, one O atom nearby moves 1.1 Å away from the site, and then has 3 Pb at 2.18 to 2.48 Å, while 2 other O atoms move 0.7 to 1.0 Å, and two O have formed a bond of 1.33 Å. Stiff modes rule the phonons' mean energy, and far softer ones the atoms' motion, so that Huang–Rhys factor can't be trusted. By these energies so much of what the capture frees goes to phonons that it would hardly give light, so its peak and width are only for information. The electron is taken from its band's edge, though by this method it first traps itself in this crystal, by 0.45 eV, which would lower the zero-phonon line by as much. In our tests in GaN, this method's emission peaks were 0.15 to 0.9 eV too low.", "At a charge of +4 and +2 at least one starting structure didn't settle, or rearranged the whole cell, and is left out. At a charge of −2 or above, the vacancy's holes can bond the anions around it in many ways. So further starting structures brought those anions together, or moved one towards the empty site. The most promising new structures, if any, were also relaxed in r²SCAN, and count where it finds them clearly lower. A still lower one isn't ruled out.", "These further numbers aren't settled. A state at a charge of +3 isn't counted, since this method can't put a further, loosely held hole on the same footing as the trapped first one. If it is counted, then by r²SCAN's own states, at +4, +3, +2, +1, 0, −1, −2, −3 and −4, without the trapped one, (+3/+1) lies 0.55 eV above the valence-band top.", "With the Fermi level at the conduction-band bottom, Pb on Te's site and a distant vacancy of Pb together cost 0.8 eV less, so there this vacancy may turn into such a pair.", "With the Fermi level at the valence-band top, the formation energy is 10.21 eV at a charge of −3. By these runs that charge is never stable.", "O₂ is taken as no richer than at 1000 K and 1 bar, and all else is at 0 K. With the Fermi level less than 0.85 eV below the conduction-band bottom its energy is below zero, so it would form until it had pushed the Fermi level back.", "The size correction reaches 1.9 eV, so the energy at a charge of −4 is less sure. Each charge's spin was chosen at a k-point that splits degenerate levels, and in PBEsol unless another came close there, so a higher one may be the true one. Only the nearest neighbours are listed, so longer bonds may be left out. In such a compound of Pb, HSE06's gap may be too wide as well as too narrow, and the levels' depths err with it. The edges' error also passes into the formation energies of charged states, and of those with a shallow or localised carrier."], "on_the_method": {"known_error": "This sort of defect wasn't checked systematically, but donors' levels deeper than 0.1 eV were 0.4 eV from measured ones on average, and anion vacancies' 0.6 eV; formation energies were 0.5 eV off for Schottky and Frenkel pairs, nearly all in halides, and a like calculation of neutral oxygen vacancies was 0.8 eV off."}}, "run_times": {"this_property": ["Our DFT code, r²SCAN single point (20 atoms, 36 k-points): 16 s on 4 vCPUs (Intel Xeon 6975P-C).", "Our DFT code, HSE06 single point with band energies (20 atoms, 16 k-points, bands at 3 k-points): 86 s on 16 vCPUs (Intel Xeon).", "Our DFT code, r²SCAN single point with band energies (20 atoms, 64 k-points, bands at 4 k-points): 12 s on 4 vCPUs (AMD EPYC 9R45).", "Our DFT code, r²SCAN DFPT Γ-point phonons, permittivity and Born charges with their ground state (20 atoms, 36 k-points, further k-points of its own for the field's response): 4.5 min on 4 vCPUs (Intel Xeon Platinum 8375C).", "pydefect, finite-size charge corrections, 75 runs: 1 to 5 s each on 4 vCPUs, summing to 2.8 min.", "Its runs, timed or not, include those on the perfect crystal, and any on an element, but not those behind its hull of competing phases."]}}